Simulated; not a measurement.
{"formula": "C8H8O2", "space_group": "P2_1/c", "property": "point defect", "of": {"defect": "S on O's site", "site": ["O", "4e", 0.1147, 0.0512, 0.872]}, "method": {"name": "r²SCAN+rVV10 supercell at one k-point, searched from several starting structures in PBEsol, corrected for its size, and set against HSE06's band edges", "program": "VASP 6.6.1, with our DFT code for the band edges and the permittivity, and pydefect 0.10.1 for the correction"}, "notes": ["Charges from +2 to −2 were calculated, in a supercell of 144 atoms whose images lie 11.1 Å apart. There, at one mean-value k-point, away from Γ, VASP relaxed 15 defect structures with PBEsol, and then, with r²SCAN+rVV10, the best at each charge that the defect held. A relaxation stops, often at its first step in the second functional, once it is predicted to gain under 4 meV more in the first or 8 meV in the second, and that gain is counted. One that runs out of steps may have up to 50 meV left. The size correction (after Kumagai and Oba) uses a static permittivity of 2.7 to 4.7 by axis. Of two sites it is on the one that is lowest at a charge of 0, by 0.12 eV in PBEsol. Its other charges were started only there, and on another site its levels may differ.", "An electron that might trap itself beside it wasn't sought. Only the nearest neighbours are listed, so longer bonds may be left out.", "The remaining notes are on the crystal's structure and ground state.", "In a crystal of molecules, the gap in r²SCAN+rVV10 was typically 35 to 45% narrower than by G₀W₀ in our tests."], "caution": "Some of these results are doubtful; see the notes after them.", "values": {"stable_charges": null, "transition_levels": null, "formation_energy_with_fermi_level_at_valence_band_top_eV": null, "formation_energy_with_fermi_level_in_mid_gap_eV": null}, "structure": {"cell": {"a": 7.35, "b": 8.375, "c": 10.634, "beta": 93.59}, "sites": [["C", "4e", 0.1128, 0.1724, 0.3382], ["C", "4e", 0.1567, 0.0202, 0.3786], ["C", "4e", 0.1624, 0.1965, 0.9147], ["C", "4e", 0.2496, 0.5066, 0.996], ["C", "4e", 0.2574, 0.2208, 0.0315], ["C", "4e", 0.2855, 0.6715, 0.0369], ["C", "4e", 0.2988, 0.1256, 0.5715], ["C", "4e", 0.3763, 0.7026, 0.1647], ["H", "4e", 0.0399, 0.1925, 0.2479], ["H", "4e", 0.1162, 0.581, 0.8201], ["H", "4e", 0.1652, 0.5343, 0.4275], ["H", "4e", 0.2953, 0.1187, 0.0902], ["H", "4e", 0.2977, 0.6513, 0.2387], ["H", "4e", 0.3692, 0.1085, 0.6631], ["H", "4e", 0.3891, 0.6691, 0.6791], ["H", "4e", 0.5117, 0.6478, 0.1725], ["O", "4e", 0.1147, 0.0512, 0.872], ["O", "4e", 0.24, 0.7164, 0.4665]], "relaxed_in": "r²SCAN+rVV10", "starting_structure": "a measured one from the Crystallography Open Database"}, "ground_state": {"method": "r²SCAN+rVV10", "program": "our DFT code", "energy_above_hull_meV_per_atom": 169, "magnetic_order": "none"}, "notes_on_the_results": {"notes": ["The band edges are HSE06's, by our DFT code, 3.7 eV apart. Aligned by the mean electrostatic potential, HSE06's valence-band top lies 0.36 eV below r²SCAN+rVV10's, and its conduction-band bottom 0.40 eV above r²SCAN+rVV10's, whose gap is 2.93 eV with the supercell's settings. Unless it is said below, a deep level stays put while those edges move, so its depth changes by that edge's shift.", "The defect's levels aren't settled, since at a charge of −2 the whole cell rearranged. Started from the same rearrangement, the perfect supercell gains nothing that matters in PBEsol, so the rearrangement is the defect's own, and reaches too far for this cell.", "The study goes on without counting those runs of the defect, so none of the numbers below is settled. That leaves no calculated state at a charge of −2, though one there may be stable. It may lie far lower, so any formation energy below may be far too high, and any charge beyond those that were calculated is a guess. The states that are counted give no level in the gap.", "At a charge of 0, it has 1 H at 1.35 Å, where O had 1 H at 0.99 Å.", "Formation energy, not settled: 0.13 eV with the Fermi level in mid-gap (0.13 eV at the valence-band top and 0.13 eV at the conduction-band bottom), with chemical potentials, counted from the elements at 0 K, of 0.00 eV for S and −2.56 eV for O, in equilibrium with elemental C, elemental S, solid CH₄ from the Materials Project and solid H₂O from the Materials Project. By these energies the crystal can't form from H₂ and O₂ at 1000 K and 1 bar (−0.71 eV for H and −1.10 eV for O), so, of the growths that its competing phases allow, the one that needs the least of those gases is taken, whether or not it is the best. These energies put the crystal 169 meV per atom above its competing phases of other formulas, so it is taken as level with them, which narrows the chemical potentials' range or fixes them.", "At a charge of −2 at least one starting structure didn't settle, or rearranged the whole cell, and is left out.", "The remaining notes are on the crystal's structure and ground state.", "Its volume ends 5% smaller than in the measured structure from which it began. The calculation leaves out thermal and zero-point expansion."], "on_the_method": {"known_error": "This sort of defect wasn't checked systematically, but donors' levels deeper than 0.1 eV were 0.4 eV from measured ones on average, and anion vacancies' 0.6 eV; formation energies were 0.5 eV off for Schottky and Frenkel pairs, nearly all in halides, and a like calculation of neutral oxygen vacancies was 0.8 eV off."}}, "run_times": {"this_property": ["Our DFT code, r²SCAN single point, 2 runs (72 atoms): 7 s (18 k-points) and 13 s (60 k-points) on 16 vCPUs (AMD EPYC).", "Our DFT code, r²SCAN single point with band energies, 3 runs (72 atoms): from 7 s (36 k-points, bands at 4 k-points) to 21 s (18 k-points, bands at 68 k-points) on 16 vCPUs (AMD EPYC), summing to 36 s.", "Our DFT code, HSE06 single point (72 atoms, 18 k-points): 1.9 min on 32 vCPUs (AMD EPYC).", "Our DFT code, r²SCAN DFPT Γ-point phonons, permittivity and Born charges with their ground state (72 atoms, 24 k-points, further k-points of its own for the field's response): 3.5 min on 16 vCPUs (AMD EPYC).", "pydefect, finite-size charge corrections, 11 runs: 2 to 3 s each on 4 vCPUs (AMD EPYC), summing to 27 s.", "Its runs, timed or not, include those on the perfect crystal, and any on an element, but not those behind its hull of competing phases."]}}